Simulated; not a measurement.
{"formula": "K2LiBaBr5", "space_group": "Cmc2_1", "property": "effective masses", "method": {"name": "r²SCAN+rVV10 without spin–orbit coupling or phonons, as the bare bands' conductivity masses, averaged over each edge's carriers at 300 K", "program": "The DFT code and BoltzTraP2 26.3.1", "known_error": "We have no test on bands as narrow as its holes', whose masses depend strongly on the functional, and whose real carriers often hop as small polarons, while in our tests the electrons' masses of 12 semiconductors were 8% off HSE06's."}, "notes": ["A carrier's mass is the harmonic mean over directions.", "The distance to the next band is the least at one k-point, among the states within 0.1 eV of the edge.", "Coordinates of k are in the reciprocal axes of the conventional cell.", "The remaining notes are on the crystal's structure and ground state.", "The gap of a halide in r²SCAN+rVV10 is typically 25 to 35% too narrow, by our tests."], "caution": "Some of these results are doubtful; see the notes after them.", "values": {"electron_mass_mₑ": 0.72, "electron_masses_by_direction_mₑ": {"along a": 0.54, "along c": 0.64, "along b": 1.3}, "electron_density_of_states_mass_mₑ": 0.89, "effective_density_of_conduction_states_at_300_K_per_cm3": 2.1e+19, "conduction_bottom_at": "zone-boundary point k = (0, 1, 0)", "distance_to_the_next_conduction_band_eV": 0.17, "hole_mass_mₑ": 4.1, "hole_masses_by_direction_mₑ": {"along b": 2.0, "along a": 5.6, "along c": 16}, "hole_density_of_states_mass_mₑ": 4.1, "effective_density_of_valence_states_at_300_K_per_cm3": 2.1e+20, "valence_top_at": "Γ", "distance_to_the_next_valence_band_eV": 0.0}, "structure": {"cell": {"a": 4.734, "b": 18.61, "c": 12.656}, "sites": [["K", "4a", 0, 0.1512, 0], ["K", "4a", 0, 0.1894, 0.3044], ["Li", "4a", 0, 0.5, 0.3978], ["Ba", "4a", 0, 0.0972, 0.6325], ["Br", "4a", 0, -0.0182, 0.8455], ["Br", "4a", 0, 0.3401, 0.9724], ["Br", "4a", 0, 0.363, 0.3132], ["Br", "4a", 0, 0.2724, 0.6438], ["Br", "4a", 0, 0.527, 1.0931]], "relaxed_in": "r²SCAN+rVV10", "starting_structure": "a calculated one from the Alexandria database"}, "ground_state": {"method": "r²SCAN+rVV10", "program": "dft", "energy_above_hull_meV_per_atom": 18, "magnetic_order": "none"}, "notes_on_the_results": {"notes": ["HSE06 puts the conduction bottom at Γ, so the electrons' masses may differ from these.", "The remaining notes are on the crystal's structure and ground state.", "The crystal's relaxation moved far from the starting structure."]}, "run_times": {"this_property": ["r²SCAN+rVV10 single point with band energies, 6 runs (18 atoms, 20 k-points): from 15 s (bands at 26 k-points) to 2.2 min (bands at 320 k-points) on 16 vCPUs, summing to 4.9 min.", "BoltzTraP2, band interpolation and Boltzmann transport (18 atoms, 10 bands, 388 irreducible k-points): 9 s on 4 vCPUs (AMD EPYC).", "Together these used 79 vCPU-minutes."]}}